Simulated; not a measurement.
{"step": "Al(acac)* → Al* + acac*", "abbreviations": {"acac": "acetylacetonate, C5H7O2"}, "face": "RhAl(110)", "about": "Part of a network of reactions for the thermal atomic layer deposition of RhAl on itself. The slab was cut from the crystal at rev-vdW-DF2's lattice (a = 2.990 Å), and is 6.4 Å thick, with its lowest 50% of atoms held and Al and Rh outermost. In rev-vdW-DF2 it had the lowest surface energy of 8 endings of 5 low-index faces that aren't polar, each in its smallest cell, at chemical potentials midway between those of the film's equilibria with its two neighbouring solids. In rev-vdW-DF2's tests of this slab with Cl, CO and an adatom, a finer k-mesh than the energies' moved an energy of adsorption by up to 0.04 eV (2.3%), a wider cell (where the site was the same) by 0.009 eV (0.5%), and more held layers by 0.06 eV (3.7%), where the percentages are of those energies' mean size.", "method": "Plane-wave PAW DFT in our DFT code. rev-vdW-DF2 made the structures and vibrations, from starts that learned potentials proposed, and r²SCAN+rVV10, optB88-vdW and RPBE are single points on those structures. optB88-vdW is close kin to rev-vdW-DF2, so their agreement shows little, and RPBE has no dispersion, so it binds large fragments too weakly. A star marks what is adsorbed. Each fragment is alone in its cell on a clean face, where a film that grows is crowded and rough. Energies are electronic, with no zero-point energy unless they say so. The slab is Al32Rh32, with its lowest 32 atoms held, in a cell of 1.01 nm² by 25 Å, with a dipole correction. Its k-mesh is 2×2 shifted for structures and 3×3 for energies, which are extrapolated from a Gaussian smearing of 0.2 eV. Each energy had a search for lower electronic states. rev-vdW-DF2's also tested for a magnet, and the other methods have spin only where it found one. Wavenumbers are with the slab held still, so by the reduced mass the stretch of a bond to one of its atoms is too low, by up to about half where that atom is much the lighter. Reactants and products are each at their lowest found, and apart, from runs that aren't among those timed here. Atoms count as bonded within 1.22 times the sum of their covalent radii plus 0.1 Å, and hollows of different stacking aren't told apart.", "search": "The learned potential PET-MAD began 32 scans, and refined the lowest, which it also tried at 24 other places. Another learned potential climbed from 32 copies of the lowest tops. DFT tried 2 of the lowest paths, and a lower one may exist. Moves between sites and conformers are taken to be faster than the step. One calculator jumped between all these structures, which is the likely cause of any warning on its trajectory's energy.", "known_errors": ["Against 15 barriers of small molecules on Ru, Rh, Ir and NiAl, derived from measurements (three are those of functionals that match molecular beams, one of them RPBE), the mean absolute error was 0.41 eV (46% of the mean size) in rev-vdW-DF2, 0.50 (55%) in r²SCAN+rVV10, 0.35 (39%) in optB88-vdW and 0.16 (18%) in RPBE. On average rev-vdW-DF2 put the 7 from the gas 0.56 eV (77%) too low, the 5 splittings on the surface 0.29 eV (31%) too low and the 3 recombinations 0.28 eV (22%) too high. In rev-vdW-DF2, 29 differences between them of over 0.2 eV (0.87 on average) were 58% off, and 86% had the right sign. So rev-vdW-DF2 missed our pass mark (0.2 eV and 25%, with differences under 50% off and 85% right in sign). RPBE met it. Trends between faces are barely tested. No measured case had a halogen, a precursor or a large ligand, or was on Mo or a silicide.", "In all 26 whole reactions that were checked against tabulated enthalpies (of metal halides, carbonyls and RuO₄), all four methods put the way from the gaseous precursor to the film too far uphill, by a mean 1.6 to 1.9 eV a molecule (47% to 57% of the mean size). Their spread doesn't show this error, and how it's shared among the steps is unknown.", "A random 162 steps were searched again on PET-MAD alone, about three times as hard and from another seed. In rev-vdW-DF2 its top was over 0.1 eV lower (about 14% of a typical barrier) in 24, and that much higher in 11. Only 10 of the lower ones were converged saddles that lead to the products, and those were at most 0.5 eV lower.", "As a test of the program alone, VASP made r²SCAN+rVV10 single points on the same structures for 1099 steps of smaller fragments without spin. Its barriers differed from our DFT code's by a mean 0.004 eV (0.6% of their mean size), and by at most 0.03."], "outcome": "The top is a saddle that was converged on DFT's forces, with a negative curvature along its mode. DFT relaxations from its two sides gave the structures before and after it. Those could stop at 0.05 eV/Å, so either may be a shelf and no true minimum. It's the highest point of a path of several stages, not all of which DFT followed.", "top_above_the_reactants_eV": {"rev-vdW-DF2": 2.22, "r²SCAN+rVV10": 2.49, "optB88-vdW": 2.27, "RPBE": 3.19, "range": "0.97 eV, 38% of their mean size (0.27 eV without RPBE)"}, "reaction_energy_eV": {"rev-vdW-DF2": 1.45, "r²SCAN+rVV10": 1.57, "optB88-vdW": 1.56, "RPBE": 2.48, "range": "1.03 eV, 58% of their mean size (0.12 eV without RPBE)", "signs": "agree"}, "rates": {"about": "By transition-state theory, at kT/h over the highest in free energy of the top and the two sides, with no tunnelling, diffusion or count of equivalent paths. Where two fragments meet, a constant is per site, and is to be multiplied by both coverages. The adsorbate's atoms vibrate harmonically on a rigid slab, with imaginary modes and those under 50 cm⁻¹ raised to that, which understates the entropy of what is loosely bound.", "°C": [200, 300, 400], "forward": {"rev-vdW-DF2_zero_point_change_to_the_top_eV": -0.08, "rev-vdW-DF2_prefactor_over_the_top_at_300_°C_per_s": "1.5e+11", "log10_rate_constant_per_s": {"rev-vdW-DF2": [-11.6, -7.6, -4.8], "r²SCAN+rVV10": [-14.5, -10.0, -6.9], "optB88-vdW": [-12.2, -8.1, -5.2], "RPBE": [-22.0, -16.2, -12.1], "range": [10.4, 8.6, 7.3], "range_without_RPBE": [2.9, 2.4, 2.1]}}, "backward": {"rev-vdW-DF2_zero_point_change_to_the_top_eV": -0.02, "rev-vdW-DF2_prefactor_over_the_top_at_300_°C_per_s": "6.3e+12", "log10_rate_constant_per_s": {"rev-vdW-DF2": [4.9, 6.3, 7.3], "r²SCAN+rVV10": [3.2, 4.9, 6.1], "optB88-vdW": [5.4, 6.7, 7.6], "RPBE": [5.4, 6.8, 7.7], "range": [2.2, 1.9, 1.6], "range_without_RPBE": [2.2, 1.8, 1.5]}}}, "in_rev-vdW-DF2": {"apart": {"Al(acac)*": "Al to 2 Al and 2 Rh", "Al*": "Al to 2 Al and 2 Rh", "acac*": "O to 1 Al; C to 1 Rh (×2); O to 1 Al and 1 Rh"}, "along_the_path": {"before": {"eV_against_the_top_on_the_structures_mesh": -1.6, "parting_Al1–O7_Å": 1.75, "bonded": "Al to 2 Al and 2 Rh; O to 1 Al"}, "top": {"eV_against_the_top_on_the_structures_mesh": 0.0, "parting_Al1–O7_Å": 2.38, "bonded": "Al to 2 Al and 2 Rh; C to 1 Rh (×2); O to 1 Al and 1 Rh; O to 1 Al"}, "after": {"eV_against_the_top_on_the_structures_mesh": -0.05, "parting_Al1–O7_Å": 2.95, "bonded": "Al to 2 Al and 2 Rh; C to 1 Rh (×2); O to 1 Al (×2)"}}, "at_the_top": {"bonds_to_the_slab_Å": {"Al1–Rh(s)": [2.42, 2.51], "Al1–Al(s)": [2.87, 2.97], "C6–Rh(s)": [2.24], "O7–Al(s)": [2.01], "O7–Rh(s)": [2.34], "C8–Rh(s)": [2.32], "O15–Al(s)": [1.91]}, "own_bonds_Å": {"C2–C6": 1.51, "Al1–O7": 2.38, "C6–O7": 1.4, "C6–C8": 1.45, "C8–C10": 1.43, "C10–C11": 1.49, "C10–O15": 1.29}, "bader_charge_e": -0.36, "bader_charges_e": {"Al1": 0.98, "C2": 0.01, "C6": 0.42, "O7": -1.26, "C8": -0.12, "C10": 0.71, "C11": -0.0, "O15": -1.27}, "work_function_eV": {"clean": 5.05, "with_it": 3.91}, "d_band_centre_of_the_bonded_atoms_when_clean_eV": -1.61, "largest_move_of_a_slab_atom_Å": 0.69, "wavenumbers_cm-1": "46 89 105 122 136 157 164 190 219 236 238 248 261 307 380 413 486 503 569 644 786 847 906 961 991 993 1005 1088 1198 1227 1338 1352 1361 1402 1409 1422 1432 1438 2799 2906 2965 2984 3019 3050 3077", "structure_Å": "Al1 0.00 0.00 1.83; C2 2.89 1.75 2.87; H3 3.92 2.12 2.95; H4 2.92 0.73 2.48; H5 2.45 1.71 3.88; C6 2.05 2.69 2.03; O7 0.74 2.26 1.83; C8 2.26 4.11 2.27; H9 3.24 4.38 2.68; C10 1.19 4.98 2.59; C11 1.41 6.26 3.34; H12 1.29 7.10 2.61; H13 0.62 6.39 4.09; H14 2.40 6.32 3.80; O15 -0.01 4.75 2.17; Al(s) -1.73 1.20 -0.12; Al(s) 1.87 -1.32 -0.06; Rh(s) -0.79 -1.26 -0.09; Rh(s) 1.00 1.11 -0.19; Rh(s) 2.64 3.54 0.05; Al(s) -0.17 3.61 0.65"}}, "doubts": ["Some of these results are doubtful; see the notes after them."], "notes_on_the_results": {"doubts": ["On a rigid slab the saddle has no imaginary mode, so its lowest one is left out of the rates."]}, "run_times": ["a search for a fragment's poses with the learned potential PET-MAD (79 atoms): 762 s on 16 vCPUs (Intel Xeon).", "a search for a step's saddles with the learned potential PET-MAD (79 atoms): 1,462 s on 16 vCPUs (AMD EPYC).", "rev-vdW-DF2 search for a saddle and its ends in our DFT code, with the learned potential PET-MAD choosing the steps, 2 runs (79 atoms): 509 to 10,074 s each on 16 vCPUs (Intel Xeon).", "rev-vdW-DF2 relaxation of a slab in our DFT code (64 atoms): 21 s on 16 vCPUs (AMD EPYC).", "rev-vdW-DF2 single point on a slab in our DFT code, with a search for lower electronic states, 3 runs (64 to 79 atoms): 12 to 330 s each on 16 vCPUs (AMD EPYC).", "r²SCAN+rVV10 single point on a slab in our DFT code, with a search for lower electronic states, 2 runs (64 to 79 atoms): 72 to 168 s each on 16 vCPUs (AMD EPYC, Intel Xeon).", "optB88-vdW single point on a slab in our DFT code, with a search for lower electronic states, 2 runs (64 to 79 atoms): 21 to 49 s each on 16 vCPUs (AMD EPYC).", "RPBE single point on a slab in our DFT code, with a search for lower electronic states, 2 runs (64 to 79 atoms): 18 to 106 s each on 16 vCPUs (AMD EPYC, Intel Xeon).", "searches for saddles and their ends with a learned potential, and not DFT (79 atoms): 31 s on one shared H100.", "rev-vdW-DF2 force constants of an adsorbate by finite differences in our DFT code, 3 runs (79 atoms): 311 to 1,036 s each on 16 vCPUs (AMD EPYC, Intel Xeon)."]}